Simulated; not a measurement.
{"formula": "PtSnO4", "space_group": "I4_1md", "property": "Seebeck coefficient against doping and temperature", "of": {"carriers": "electrons"}, "method": {"name": "Boltzmann equation at a constant relaxation time, on HSE06's bands with spin–orbit coupling, as our own script fitted them to its levels and r²SCAN's", "program": "The DFT code and BoltzTraP2 26.3.1", "known_error": "In our only tests with gaps over 1 eV in r²SCAN, on three oxides and TiCoSb, whose gaps reach 2.2 eV, it fell short of all 14 measured coefficients, typically by a third."}, "notes": ["BoltzTraP2 interpolated the bands from 177 k-points that symmetry leaves distinct, and misses further points near the edges by about 1 meV.", "Each mass is that of one parabolic band with as many electrons and the same conductivity or Seebeck coefficient.", "The values without an axis are for grains of all orientations side by side.", "While one sign of carrier conducts, the coefficient depends on how the relaxation time changes with energy, and not on its length. The second set of values has scattering in proportion to the density of states, which in doped crystals missed measurements by more, nearly always falling short, and sometimes had the wrong sign.", "Doping only moves the Fermi level in the static crystal's bands, which is crude at 10²¹ per cm³. Phonon drag and polarons are left out, and whether the crystal can be so doped or so heated isn't calculated.", "The remaining notes are on the crystal's structure and ground state.", "In our tests on compounds of Rh, Ir, Pd, Pt or Au with oxygen or a halogen, the gap in r²SCAN was typically 30 to 50% narrower than HSE06's, which may itself be too wide."], "structure": {"cell": {"a": 6.564, "c": 6.4}, "sites": [["Pt", "4a", 0, 0, 0], ["Sn", "4a", 0, 0, 0.4945], ["O", "8b", 0, 0.3073, 0.0001], ["O", "8b", 0, 0.309, 0.4929]], "relaxed_in": "r²SCAN", "starting_structure": "a calculated one, made by putting other elements into a structure from the Materials Project or the Crystallography Open Database and relaxing it with the learned potential PET-OMat"}, "values": {"net_doping_per_cm3": [1e+18, 1e+19, 1e+20, 1e+21], "seebeck_coefficient_microvolt_per_K": {"300 K": [-486, -290, -122, -61], "600 K": [-602, -406, -224, -111], "900 K": [-691, -494, -303, -151]}, "seebeck_coefficient_with_scattering_by_density_of_states_microvolt_per_K": {"300 K": [-428, -234, -72, 31], "600 K": [-521, -324, -139, 3], "900 K": [-590, -393, -200, -37]}, "seebeck_coefficient_by_axis_microvolt_per_K": {"a": {"300 K": [-491, -296, -126, -61], "600 K": [-605, -408, -225, -111], "900 K": [-692, -494, -304, -150]}, "c": {"300 K": [-467, -272, -107, -58], "600 K": [-592, -396, -219, -111], "900 K": [-689, -492, -303, -155]}}, "conductivity_over_relaxation_time_1e18_per_ohm_m_s": {"300 K": [0.043, 0.43, 3.9, 26], "600 K": [0.035, 0.35, 3.2, 22], "900 K": [0.025, 0.25, 2.4, 18]}, "conductivity_over_relaxation_time_by_axis_1e18_per_ohm_m_s": {"a": {"300 K": [0.05, 0.5, 4.7, 32], "600 K": [0.042, 0.42, 3.9, 27], "900 K": [0.031, 0.3, 2.9, 22]}, "c": {"300 K": [0.03, 0.29, 2.2, 16], "600 K": [0.021, 0.21, 1.9, 13], "900 K": [0.015, 0.15, 1.4, 10]}}, "fermi_level_above_the_conduction_band_bottom_eV": {"300 K": [-0.08, -0.02, 0.07, 0.25], "600 K": [-0.23, -0.11, 0.02, 0.21], "900 K": [-0.42, -0.24, -0.06, 0.16]}, "conductivity_mass_in_electron_masses": {"300 K": [0.65, 0.66, 0.73, 1.1], "600 K": [0.81, 0.81, 0.87, 1.3], "900 K": [1.1, 1.1, 1.2, 1.6]}, "seebeck_mass_in_electron_masses": {"300 K": [0.94, 0.94, 0.99, 2.1], "600 K": [1.2, 1.2, 1.3, 2.1], "900 K": [1.5, 1.6, 1.6, 2.1]}, "highest_power_factor_over_relaxation_time_1e10_W_per_m_K2_s": {"300 K": 9.7, "600 K": 27, "900 K": 41}, "doping_at_that_power_factor_per_cm3": {"300 K": 1e+21, "600 K": 1e+21, "900 K": 1e+21}, "seebeck_coefficient_at_that_power_factor_microvolt_per_K": {"300 K": -61, "600 K": -111, "900 K": -151}, "with_a_coefficient_of_at_least_100_microvolt_per_K": {"highest_power_factor_over_relaxation_time_1e10_W_per_m_K2_s": {"300 K": 5.8}, "doping_at_that_power_factor_per_cm3": {"300 K": 9e+19}, "seebeck_coefficient_at_that_power_factor_microvolt_per_K": {"300 K": -127}}, "gap_of_these_bands_eV": 2.63}, "ground_state": {"method": "r²SCAN", "program": "dft", "energy_above_hull_meV_per_atom": 18, "magnetic_order": "none"}, "notes_on_the_results": {"notes": ["The bands are r²SCAN's, corrected by a fit to HSE06's own levels at 38 k-points. Near the edges the fit misses a point that is left out of it by about 2 meV, on average.", "The bands have a gap of 2.63 eV, against a gap of 1.29 eV in r²SCAN with spin–orbit coupling.", "Within 0.3 eV of their bottom, the conduction bands have minima at a point near k = (0, 0, 0.86) (2 valleys) and at a point near k = (0.5, 0.12, 0.5) (8 valleys, in one spin–orbit branch, 0.27 eV higher). Here k is in the reciprocal axes of the conventional cell. Valleys with a barrier of under 15 meV between them count as one. Where the coupling parts the spins, a valley that is named for a point may lie beside it.", "The highest power factor is sought among the dopings of 10¹⁷ to 10²¹ per cm³ that give the coefficient the carriers' own sign, and leave the Fermi level within 0.5 eV of the gap. At 300, 600 and 900 K it is still rising at one of those limits. At 300 K its coefficient is under 100 μV/K in size, so the carriers' own conduction of heat would leave a poor thermoelectric."]}, "run_times": {"this_property": ["r²SCAN+SOC single point with band energies, 5 runs (12 atoms, 4×4×4 k-mesh): from 12 s (bands at 36 k-points) to 25 s (bands at 98 k-points) on 16 vCPUs, summing to 90 s.", "r²SCAN+SOC single point with band energies, 2 runs (12 atoms, 4×4×4 k-mesh): 15 s (bands at 3 k-points) and 16 s (bands at 6 k-points) on 4 vCPUs (AMD EPYC).", "Gaussian-process model of a hybrid's correction to the bands, 3 runs: 1 to 2 s each on 4 vCPUs (Intel Xeon), summing to 5 s.", "HSE06+SOC single point with band energies, 2 runs (12 atoms, 3×3×3 k-mesh, light settings): 92 s (bands at 18 k-points) and 2.1 min (bands at 14 k-points) on 16 vCPUs (Intel Xeon).", "BoltzTraP2, band interpolation and Boltzmann transport (12 atoms, 12 bands, 177 irreducible k-points): 11 s on 4 vCPUs (AMD EPYC).", "BoltzTraP2, band interpolation and search for valleys (12 atoms, 12 bands, 177 irreducible k-points): 15 s on 4 vCPUs (Intel Xeon).", "Together these used 87 vCPU-minutes."]}}